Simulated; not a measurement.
{"step": "Co(CH2CHCH2)(CO)3* → Co(CO)3* + CH2CHCH2*", "covered_by": "Co*, 9 in the cell, or 6.1 a nm²", "face": "CoSi₂(111)", "about": "Part of a network of reactions for the thermal atomic layer deposition of CoSi2 on itself. In rev-vdW-DF2 it had the lowest surface energy of 18 endings of 9 low-index faces that aren't polar, each in its smallest cell, at chemical potentials midway between those of the film's equilibria with its two neighbouring solids. In rev-vdW-DF2's tests of this slab with Cl, CO and an adatom, a finer k-mesh than the energies' moved an energy of adsorption by up to 0.02 eV (1.6%), a wider cell (where the site was the same) by 0.01 eV (1.2%), and more held layers by 0.09 eV (7.5%), where the percentages are of those energies' mean size.", "method": "Plane-wave PAW DFT in our DFT code. rev-vdW-DF2 made the structures and vibrations, from starts that learned potentials proposed, and r²SCAN+rVV10, optB88-vdW and RPBE are single points on those structures. optB88-vdW is close kin to rev-vdW-DF2, so their agreement shows little. RPBE has no dispersion, so it binds large fragments too weakly, to the slab and to each other. A star marks what is adsorbed. Energies are electronic, with no zero-point energy unless they say so. PET-MAD ran with D3 dispersion. The slab is Co48Si96, with its lowest 72 atoms held, in a cell of 1.49 nm² by 30 Å, with a dipole correction. Its k-mesh is 2×2 shifted for structures and 3×3 shifted for energies, which are extrapolated from a Gaussian smearing of 0.2 eV. Each energy had a search for lower electronic states. rev-vdW-DF2's also tested for a magnet, and the other methods have spin only where it found one. But r²SCAN+rVV10, which favours magnets, was tried with spin on this layer in any case. In a bond or a structure the slab's atoms are marked (s) and the layer's (l), and z is from the slab's highest atom under the layer alone. Atoms count as bonded within 1.22 times the sum of their covalent radii plus 0.1 Å, and hollows of different stacking aren't told apart. Wavenumbers are with the slab held still, so by the reduced mass the stretch of a bond to one of its atoms is too low, by up to about half where that atom is much the lighter. The layer is held still too, so the stretch of a heavy atom's bond to one of its light atoms can be several times too low. The layer serves as the surface. Its atoms stay near their places in the lowest arrangement found in which all touch the slab, and none of the slab's moves by over about 1.8 Å. Each energy is taken against that layer alone. Whatever the equation names is added to the whole layer. Whether such a layer would form, or last at a process's temperature, isn't tested here. Each reactant and product is at its lowest found, in a cell of its own with the whole layer.", "the_layer_alone_in_rev-vdW-DF2": {"copies_by_their_bonds": {"Co to 3 Co and 4 Si": 9}}, "search": "The learned potential PET-MAD began 64 scans, and refined the lowest. Another search began from a low pose of Co(CH2CHCH2)(CO)3* that DFT had relaxed, and DFT also tried pulling that apart. DFT tried only the lowest few paths, and a lower one may exist. Moves between sites are taken to be faster than the step.", "known_errors": ["Against 15 barriers of small molecules on Ru, Rh, Ir and NiAl, derived from measurements (three are those of functionals that match molecular beams, one of them RPBE), the mean absolute error was 0.41 eV (46% of the mean size) in rev-vdW-DF2, 0.50 (55%) in r²SCAN+rVV10, 0.35 (39%) in optB88-vdW and 0.16 (18%) in RPBE. On average rev-vdW-DF2 put the 7 from the gas 0.56 eV (77%) too low, the 5 splittings on the surface 0.29 eV (31%) too low and the 3 recombinations 0.28 eV (22%) too high. In rev-vdW-DF2, 29 differences between them of over 0.2 eV (0.87 on average) were 58% off, and 86% had the right sign. So rev-vdW-DF2 missed our pass mark (0.2 eV and 25%, with differences under 50% off and 85% right in sign). RPBE met it. Trends between faces are barely tested. No measured case had a halogen, a precursor or a large ligand, or was on Mo or a silicide.", "In all 26 whole reactions that were checked against tabulated enthalpies (of metal halides, carbonyls and RuO₄), all four methods put the way from the gaseous precursor to the film too far uphill, by a mean 1.6 to 1.9 eV a molecule (47% to 57% of the mean size). Their spread doesn't show this error, and how it's shared among the steps is unknown.", "That check is of clean faces. Among spectators only two values were checked, water's binding among O on Ru and CO's barrier to burning among O on Rh (with 0.44 of a layer, against the measured 0.5), and the mean absolute error was 0.18 eV (20% of the mean size) in rev-vdW-DF2, 0.33 (37%) in r²SCAN+rVV10, 0.18 (21%) in optB88-vdW and 0.27 (30%) in RPBE. These are too few for a pass.", "A lower arrangement may exist. A fragment that is no step's reactant has seldom had such a start.", "Of 161 random states and tops on covered faces, a search twice as long from another seed found one lower by over 0.1 eV for 29 (18%), by 1.12 eV at most, and only a higher one for 25. It found one for 1 of the 2 that had none.", "In 14 random cases with no spin in the narrower cells, VASP's r²SCAN+rVV10 gave the saddles' heights over their two ends within 0.008 eV of this program's on average (1.0% of their mean size), and 0.04 eV at worst."], "outcome": "On the lowest proposed path DFT couldn't converge this step's saddle, so the barrier is only an estimate, which may be too high or too low. The top is no stationary point: DFT relaxed it with its reacting coordinates held where PET-MAD's path was highest, and with springs on any other bond within the adsorbate that was about to part. ", "top_above_the_reactants_eV": {"clean": {"rev-vdW-DF2": 0.87, "r²SCAN+rVV10": 0.89, "optB88-vdW": 0.86, "RPBE": 1.08}}, "top_above_the_free_molecule_eV": {"clean": {"rev-vdW-DF2": 0.31, "r²SCAN+rVV10": 0.27, "optB88-vdW": 0.17, "RPBE": 1.37}}, "in_rev-vdW-DF2": {"apart": {"Co(CH2CHCH2)(CO)3*": "Co to 3 Co and 1 Si; C to 1 Co (×4)"}, "at_the_top": {"bonds_to_the_slab_Å": {"Co1–Si(s)": [2.34], "Co1–Co(l)": [2.57, 2.59], "C2–Co(l)": [2.15], "C5–Co(l)": [2.03], "C7–Co(l)": [2.05], "C12–Co(l)": [1.91], "C14–Co(l)": [1.85]}, "own_bonds_Å": {"C2–C5": 1.41, "C5–C7": 1.43, "Co1–H9": 1.84, "Co1–C10": 1.77, "C10–O11": 1.15, "Co1–C12": 1.9, "C12–O13": 1.18, "Co1–C14": 1.94, "C14–O15": 1.18}, "bader_charge_e": -0.66, "bader_charges_e": {"Co1": 0.46, "C2": -0.15, "C5": -0.07, "C7": -0.19, "C10": 0.92, "O11": -1.1, "C12": 0.72, "O13": -1.09, "C14": 0.73, "O15": -1.1}, "work_function_eV": {"the_layer_alone": 4.77, "with_it": 5.14}, "wavenumbers_cm-1": "58i 49 54 64 82 98 123 132 160 197 216 243 278 297 325 352 381 385 408 423 452 474 498 507 554 692 732 871 893 915 978 1000 1143 1197 1352 1414 1457 1770 1821 1995 2713 3001 3006 3048 3103", "structure_Å": "Co1 0.00 0.00 2.00; C2 2.48 -2.45 2.28; H3 2.53 -1.41 2.59; H4 3.43 -3.00 2.33; C5 1.28 -3.17 2.33; H6 1.31 -4.27 2.31; C7 0.04 -2.48 2.16; H8 -0.88 -3.06 2.02; H9 -0.17 -1.63 2.84; C10 0.70 0.15 3.62; O11 1.18 0.29 4.66; C12 -1.88 0.11 2.23; O13 -2.65 0.32 3.10; C14 0.38 1.90 1.94; O15 0.12 2.78 2.70; Si(s) 0.20 -0.36 -0.31; Co(l) 1.22 1.55 0.33; Co(l) -1.97 -0.28 0.37; Co(l) 1.26 -2.24 0.53"}}, "notes": ["Co(CH2CHCH2)(CO)3* is bound differently on the clean face (no bond to the slab), so the two faces' values are of unlike states.", "On the clean face, the reactants are still whole on both sides of the saddle, so it only changes how they're bound."], "doubts": ["Some of these results are doubtful; see the notes after them."], "notes_on_the_results": {"doubts": ["Co(CH2CHCH2)(CO)3* has a moment in r²SCAN+rVV10 that differs from rev-vdW-DF2's by over 2 μB, so that energy may include the slab's own magnetism.", "Co(CH2CHCH2)(CO)3* is 0.44 eV higher in rev-vdW-DF2 in the lowest pose found with no bond past the usual limit.", "The top has a moment in r²SCAN+rVV10 that differs from rev-vdW-DF2's by over 2 μB, so that energy may include the slab's own magnetism.", "The layer alone has a moment in r²SCAN+rVV10 that differs from rev-vdW-DF2's by over 2 μB, so that energy may include the slab's own magnetism."]}, "run_times": ["a search for a fragment's layers with the learned potential PET-MAD (179 atoms): 6,278 s on 16 vCPUs (AMD EPYC).", "anneals by molecular dynamics, and relaxations with a learned potential, and not DFT (153 atoms): 101 s on one shared H100.", "relaxations with a learned potential, and not DFT (153 atoms): 1 s on one shared H100.", "rev-vdW-DF2 relaxation of a slab in our DFT code, 4 runs (153 atoms): 255 to 503 s each on 16 vCPUs (AMD EPYC, Intel Xeon).", "rev-vdW-DF2 single point on a slab in our DFT code, with a search for lower electronic states, 4 runs (153 to 168 atoms): 82 to 1,539 s each on 16 vCPUs (AMD EPYC, Intel Xeon, Intel Xeon 6975P-C).", "a search for a fragment's poses with the learned potential PET-MAD (168 atoms): 4,199 s on 16 vCPUs (AMD EPYC).", "a search for a step's saddles with the learned potential PET-MAD, 2 runs (168 atoms): 4,890 to 10,266 s each on 16 vCPUs (AMD EPYC, Intel Xeon).", "rev-vdW-DF2 search for a saddle and its ends in our DFT code, with the learned potential PET-MAD choosing the steps, 4 runs (168 atoms): 3,741 to 23,508 s each on 16 vCPUs (AMD EPYC, AMD EPYC 9755, Intel Xeon).", "r²SCAN+rVV10 single point on a slab in our DFT code, with a search for lower electronic states, 2 runs (153 to 168 atoms): 297 to 516 s each on 16 vCPUs (AMD EPYC, Intel Xeon 6975P-C).", "optB88-vdW single point on a slab in our DFT code, with a search for lower electronic states, 2 runs (153 to 168 atoms): 170 to 361 s each on 16 vCPUs (Intel Xeon, Intel Xeon 6975P-C).", "RPBE single point on a slab in our DFT code, with a search for lower electronic states, 2 runs (153 to 168 atoms): 176 to 279 s each on 16 vCPUs (AMD EPYC 9755, Intel Xeon).", "r²SCAN+rVV10 single point on a slab in our DFT code, with a search for lower electronic states, 2 runs (153 to 168 atoms): 686 to 1,213 s each on 32 vCPUs (AMD EPYC).", "rev-vdW-DF2 force constants of an adsorbate by finite differences in our DFT code, 3 runs (168 atoms): 2,545 to 3,829 s each on 16 vCPUs (Intel Xeon Platinum 8259CL, Intel Xeon Platinum 8488C)."]}